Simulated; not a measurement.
{"material": "amorphous SiO₂/largely crystalline HfO₂ with an oxide layer of 75% Nd and 25% Sr", "family": "dipole layers between amorphous silica and largely crystalline hafnia", "design": {"dopant": "Nd", "codopant": "Sr", "share": 25}, "added_cations_1e14_per_cm2": {"Nd": 5.44, "Sr": 1.81}, "method": "Learned potentials made this structure. NEP89 quenched the two films, and PET-MAD relaxed them, and then, with every mass set to 25 u, melted the middle of the stack at 5000 K, held it at 3200 K for 4.5 ps, cooled it to 1400 K in 9 ps and then to 100 K, and relaxed it. r²SCAN in our DFT code at 500 eV (PAW, Γ point, dipole correction) then relaxed it for up to 12 steps, towards 0.12 eV/Å. Atoms tagged 0 stayed where the potentials put them, and those tagged 2 moved as one body. The undoped stacks' and crystalline oxides' values were calculated beforehand in our DFT code, with the same PAW files. A threshold shift is the vacuum step of a blank, which is the same stack with a layer of HfO₂, less this stack's. The learned potential is poor for open 4f shells, so it melted La in place of Nd, and only the DFT relaxation tells the two apart. There Nd is trivalent, with its 4f electrons held in the core, so their levels are left out of the gap.", "check_against_measurements": "This method missed its check: for six elements, differences between mean shifts were 0.32 V off, where 0.25 was allowed and predicting no change gives 0.44. That supports a large change's direction, and not its size. The other quantities are unchecked. No measured shift was compared for Nd. Measured with Sr alone, in other stacks: the most negative of five caps of unknown dose (Kirsch et al., Applied Physics Letters, 2008), whose shifts were 0.25 to 0.6 V in size (Sivasubramani et al., VLSI Symposium 2007).", "limits": "There is no silicon channel, gate metal or fixed charge, and the layer was put at the interface by hand. The potentials have no explicit long-range electrostatics. PET-MAD's energies favour large dipoles more than r²SCAN's do, so it probably exaggerates differences between layers. The slab's free faces can set its gap. The melt's height is fixed by an assumed volume for each oxide, which the added thickness mostly repeats.", "note": "This is one small glass. Its step scatters from glass to glass by 0.6 to 1.2 V, depending on the layer, so only the mean of many is a prediction. A state's shares are as our DFT code divides it among the atoms, and another division would give other shares.", "caution": "Some of these results are doubtful; see the notes after them.", "zero_of_the_shifts": "The blank only adds HfO₂ to HfO₂, which should shift nothing, yet its vacuum step lies 0.26 ± 0.05 V from that of the stack with no layer, for an unknown cause. So the zero of these shifts is unsure by about that much, and those from the blank were mostly more negative than the measured ones.", "threshold_shift_of_all_cells_V": {"mean": -0.916, "standard_error": 0.079, "cells": 127, "mean_from_the_stack_with_no_layer": -0.652}, "r2SCAN": {"vacuum_step_hafnia_less_silica_eV": 0.52, "slab_gap_eV": 3.655, "highest_filled_state_shares": {"O": 0.95, "Si": 0.0, "Hf": 0.05, "Sr": 0.0, "Nd": 0.0}, "lowest_empty_state_shares": {"O": 0.7, "Si": 0.22, "Hf": 0.0, "Sr": 0.04, "Nd": 0.03}, "threshold_shift_V": -1.871, "largest_force_left_eV_per_angstrom": 0.108, "dopants": {"Nd": {"effective_coordination_number": 5.36, "oxygen_bond_angstrom": 2.409, "share_of_its_oxygens_on_Si": 0.54, "share_of_its_oxygens_on_Hf": 0.58}, "Sr": {"effective_coordination_number": 3.87, "oxygen_bond_angstrom": 2.454, "share_of_its_oxygens_on_Si": 0.67, "share_of_its_oxygens_on_Hf": 0.22}}, "Si_O_Si_bridges": 41, "oxygens_on_one_Si": 14, "O_O_bonds": 0}, "structure_from_the_learned_potentials": {"cell_angstrom": [10.5, 10.5, 29.0], "elements": "O O O O Si O O Si O Si O Si O O O O O Si Si O O Si Si Si O Si O O O Si O O O Si Si O O O Si O Si O O Si O Si O O Si O O O O O Si O O O O O O Si O Si Si O O O Si O O Si O O Hf O O O O O Hf O Hf Hf O O O Hf Hf O Hf Hf O O Hf Hf O O O O O O O O O Hf O O Hf Hf O O O O O O O Hf O O O Hf Hf Hf O Hf Hf O O O Hf O O O Hf O O O Hf O Hf O Hf O Sr O Nd O Sr O Nd O Nd O Nd Nd O Nd O O O O O", "tags": "1110101011001110101010100111111101010000011100000000000110011100111100011122121222121121222221111111221212212122121121211121112222122112211121221111111111111111111", "positions_angstrom": [[3.169, 5.259, 11.522], [7.721, 8.028, 9.749], [9.891, 0.661, 14.197], [5.884, 2.443, 5.399], [9.333, 1.902, 13.388], [0.564, 1.267, 5.314], [2.93, 4.315, 14.145], [8.22, 1.629, 8.199], [8.722, 5.838, 9.136], [3.47, 5.927, 10.151], [4.979, 0.571, 7.164], [3.121, 4.092, 7.582], [6.589, 8.517, 12.289], [0.438, 8.478, 9.857], [1.25, 8.364, 12.558], [8.508, 2.124, 5.159], [9.183, 8.455, 11.883], [9.2, 8.319, 5.776], [1.238, 7.588, 8.76], [8.0, 7.351, 5.17], [5.476, 0.756, 9.79], [5.835, 0.018, 8.417], [7.717, 7.808, 11.421], [1.862, 1.843, 8.676], [3.276, 1.653, 5.53], [4.376, 8.048, 8.903], [8.462, 2.138, 9.712], [3.453, 4.805, 8.983], [0.068, 6.341, 11.226], [1.959, 3.646, 16.864], [10.188, 4.007, 10.266], [0.658, 6.056, 8.684], [7.012, 6.582, 7.447], [10.156, 5.55, 9.868], [3.934, 6.487, 6.069], [2.663, 7.25, 9.513], [9.583, 1.3, 7.396], [5.411, 6.386, 5.374], [4.66, 1.943, 6.349], [0.157, 7.94, 5.127], [6.974, 6.236, 5.846], [9.973, 1.873, 11.876], [3.083, 1.665, 9.724], [9.917, 2.424, 10.402], [1.915, 0.639, 7.585], [9.534, 1.0, 5.792], [1.792, 3.168, 7.714], [2.84, 7.321, 5.21], [8.152, 7.243, 8.407], [7.395, 0.229, 8.011], [2.162, 9.77, 5.324], [4.149, 7.168, 7.51], [7.429, 4.682, 5.528], [3.195, 5.057, 6.294], [1.643, 8.293, 5.707], [3.214, 2.62, 16.483], [4.887, 6.83, 9.992], [9.048, 9.944, 5.525], [7.467, 2.858, 7.441], [5.14, 2.392, 14.313], [3.853, 0.361, 11.84], [6.517, 2.972, 13.592], [4.41, 3.12, 7.438], [1.981, 0.748, 5.939], [3.953, 0.355, 10.276], [0.563, 1.681, 9.587], [5.688, 8.91, 8.429], [3.6, 9.433, 9.539], [7.337, 3.072, 5.833], [9.196, 7.953, 7.379], [1.437, 8.235, 7.304], [0.174, 7.997, 11.439], [7.828, 0.354, 18.565], [8.04, 8.849, 15.517], [2.184, 0.596, 23.445], [0.431, 6.994, 23.869], [0.371, 0.39, 19.474], [2.187, 9.842, 21.861], [7.438, 8.819, 20.264], [5.684, 9.85, 21.857], [9.183, 0.597, 23.443], [5.684, 7.323, 22.058], [0.361, 7.345, 17.554], [5.684, 0.6, 23.442], [3.915, 3.456, 20.234], [0.369, 3.697, 20.319], [5.684, 2.073, 22.052], [9.299, 9.687, 19.616], [7.435, 8.436, 22.341], [7.434, 4.554, 23.814], [5.684, 5.849, 23.446], [0.435, 3.182, 22.343], [3.935, 4.553, 23.818], [0.361, 5.771, 18.878], [4.109, 0.868, 15.512], [7.095, 10.297, 16.382], [0.394, 8.462, 20.285], [5.848, 3.577, 12.244], [5.603, 1.318, 19.567], [3.871, 5.92, 19.276], [0.434, 4.552, 23.814], [9.184, 7.318, 22.048], [5.721, 10.3, 14.938], [7.437, 6.996, 23.868], [8.661, 3.736, 17.94], [7.435, 3.186, 22.34], [2.184, 7.315, 22.055], [2.674, 1.101, 14.126], [3.933, 8.434, 22.345], [9.05, 4.676, 19.699], [7.434, 9.804, 23.816], [0.432, 9.802, 23.812], [7.517, 3.252, 20.169], [2.184, 2.065, 22.054], [9.467, 8.58, 17.955], [7.37, 5.819, 19.601], [3.932, 6.995, 23.873], [7.141, 2.255, 18.311], [9.185, 2.068, 22.054], [5.595, 3.808, 18.114], [3.256, 9.513, 15.685], [2.04, 4.801, 19.793], [3.933, 3.186, 22.343], [8.95, 3.642, 15.887], [5.437, 1.45, 17.077], [4.027, 2.166, 18.551], [2.184, 5.846, 23.447], [5.683, 4.601, 21.859], [3.933, 1.745, 23.869], [3.935, 9.804, 23.818], [5.811, 9.827, 19.677], [7.433, 1.747, 23.867], [9.182, 9.846, 21.858], [9.236, 5.624, 15.641], [5.573, 4.969, 19.779], [9.185, 4.595, 21.857], [0.434, 1.743, 23.872], [0.879, 7.507, 15.622], [1.98, 9.74, 19.697], [3.104, 0.475, 18.562], [9.184, 5.848, 23.44], [7.924, 1.826, 16.352], [0.435, 8.432, 22.34], [2.186, 4.594, 21.862], [6.615, 4.768, 10.364], [4.035, 8.881, 20.106], [1.103, 9.766, 14.537], [5.332, 6.729, 15.442], [4.546, 8.99, 13.209], [7.686, 6.243, 11.843], [3.424, 2.804, 12.568], [7.063, 4.096, 14.693], [4.718, 4.506, 15.67], [5.843, 9.215, 17.706], [4.037, 7.889, 17.223], [7.529, 6.957, 14.533], [2.128, 3.336, 18.454], [0.99, 5.469, 14.465], [9.746, 3.351, 13.993], [2.417, 5.2, 16.608], [7.694, 1.913, 13.248], [1.936, 8.352, 18.149], [0.524, 3.461, 16.202]]}, "structure_after_r2SCAN": {"cell_angstrom": [10.5, 10.5, 29.0], "elements": "O O O O Si O O Si O Si O Si O O O O O Si Si O O Si Si Si O Si O O O Si O O O Si Si O O O Si O Si O O Si O Si O O Si O O O O O Si O O O O O O Si O Si Si O O O Si O O Si O O Hf O O O O O Hf O Hf Hf O O O Hf Hf O Hf Hf O O Hf Hf O O O O O O O O O Hf O O Hf Hf O O O O O O O Hf O O O Hf Hf Hf O Hf Hf O O O Hf O O O Hf O O O Hf O Hf O Hf O Sr O Nd O Sr O Nd O Nd O Nd Nd O Nd O O O O O", "tags": "1110101011001110101010100111111101010000011100000000000110011100111100011122121222121121222221111111221212212122121121211121112222122112211121221111111111111111111", "positions_angstrom": [[2.899, 5.326, 11.41], [7.671, 8.039, 9.719], [9.46, 0.994, 14.283], [5.884, 2.443, 5.399], [8.971, 2.161, 13.333], [0.564, 1.267, 5.314], [2.4, 4.575, 13.899], [8.22, 1.629, 8.199], [8.738, 5.867, 9.158], [3.402, 5.972, 10.103], [4.979, 0.571, 7.164], [3.121, 4.092, 7.582], [6.428, 8.589, 12.213], [0.354, 8.544, 9.762], [1.165, 8.669, 12.396], [8.508, 2.124, 5.159], [9.086, 8.665, 11.784], [9.2, 8.319, 5.776], [1.204, 7.617, 8.754], [8.0, 7.351, 5.17], [5.506, 0.775, 9.786], [5.835, 0.018, 8.417], [7.634, 7.939, 11.406], [1.862, 1.843, 8.676], [3.276, 1.653, 5.53], [4.346, 8.085, 8.912], [8.476, 2.199, 9.675], [3.466, 4.846, 8.944], [-0.008, 6.499, 11.276], [1.459, 4.066, 16.583], [10.185, 4.078, 10.385], [0.67, 6.071, 8.757], [7.012, 6.582, 7.447], [10.149, 5.613, 9.948], [3.934, 6.487, 6.069], [2.653, 7.334, 9.464], [9.583, 1.3, 7.396], [5.411, 6.386, 5.374], [4.66, 1.943, 6.349], [0.157, 7.94, 5.127], [6.974, 6.236, 5.846], [9.77, 1.922, 11.899], [3.116, 1.711, 9.674], [9.888, 2.484, 10.432], [1.915, 0.639, 7.585], [9.534, 1.0, 5.792], [1.792, 3.168, 7.714], [2.84, 7.321, 5.21], [8.152, 7.243, 8.407], [7.395, 0.229, 8.011], [2.162, 9.77, 5.324], [4.149, 7.168, 7.51], [7.429, 4.682, 5.528], [3.195, 5.057, 6.294], [1.643, 8.293, 5.707], [2.691, 3.033, 16.219], [4.836, 6.848, 9.998], [9.048, 9.944, 5.525], [7.467, 2.858, 7.441], [4.688, 2.741, 14.152], [3.818, 0.539, 11.86], [6.103, 3.234, 13.44], [4.41, 3.12, 7.438], [1.981, 0.748, 5.939], [3.983, 0.431, 10.313], [0.591, 1.766, 9.656], [5.664, 8.915, 8.405], [3.629, 9.485, 9.6], [7.337, 3.072, 5.833], [9.196, 7.953, 7.379], [1.437, 8.235, 7.304], [0.073, 8.179, 11.362], [7.176, 0.784, 18.287], [7.378, 9.079, 15.259], [1.533, 1.142, 23.111], [-0.219, 7.541, 23.535], [-0.252, 0.851, 19.084], [1.536, 10.389, 21.527], [6.798, 9.294, 19.941], [5.034, 10.396, 21.523], [8.532, 1.143, 23.109], [5.034, 7.869, 21.724], [-0.296, 7.81, 17.165], [5.033, 1.146, 23.108], [3.294, 3.986, 19.911], [-0.26, 4.228, 19.978], [5.033, 2.619, 21.718], [8.683, 10.16, 19.301], [6.784, 8.983, 22.007], [6.784, 5.101, 23.48], [5.033, 6.396, 23.112], [-0.215, 3.728, 22.009], [3.284, 5.1, 23.484], [-0.258, 6.264, 18.507], [3.598, 1.178, 15.351], [6.617, 10.58, 16.179], [-0.237, 8.951, 19.948], [5.471, 3.769, 12.042], [4.987, 1.799, 19.298], [3.3, 6.419, 18.884], [-0.217, 5.098, 23.48], [8.534, 7.864, 21.714], [5.247, 10.726, 14.751], [6.786, 7.543, 23.534], [8.066, 4.163, 17.659], [6.784, 3.733, 22.006], [1.533, 7.862, 21.721], [2.209, 1.432, 13.91], [3.282, 8.981, 22.011], [8.417, 5.187, 19.369], [6.784, 10.351, 23.482], [-0.218, 10.348, 23.478], [6.833, 3.803, 19.838], [1.533, 2.612, 21.719], [8.839, 9.084, 17.602], [6.753, 6.327, 19.199], [3.281, 7.541, 23.539], [6.519, 2.692, 17.994], [8.534, 2.615, 21.72], [4.97, 4.268, 17.752], [2.789, 9.795, 15.418], [1.404, 5.296, 19.458], [3.283, 3.732, 22.009], [8.448, 3.978, 15.675], [4.88, 1.878, 16.843], [3.432, 2.63, 18.282], [1.533, 6.392, 23.112], [5.033, 5.147, 21.525], [3.283, 2.292, 23.535], [3.285, 10.35, 23.484], [5.178, 10.304, 19.362], [6.782, 2.293, 23.533], [8.531, 10.392, 21.524], [8.747, 5.978, 15.451], [4.989, 5.437, 19.434], [8.534, 5.141, 21.523], [-0.217, 2.29, 23.538], [0.303, 7.886, 15.247], [1.356, 10.196, 19.323], [2.496, 0.937, 18.188], [8.533, 6.394, 23.106], [7.381, 2.213, 16.096], [-0.216, 8.978, 22.006], [1.536, 5.14, 21.528], [6.593, 4.921, 10.377], [3.383, 9.357, 19.771], [0.737, 10.068, 14.245], [4.763, 7.058, 15.168], [4.321, 9.112, 13.263], [7.668, 6.392, 11.896], [3.098, 3.028, 12.421], [6.591, 4.441, 14.478], [4.176, 4.833, 15.382], [5.218, 9.591, 17.422], [3.457, 8.184, 17.037], [7.021, 7.109, 14.368], [1.539, 3.786, 18.172], [0.468, 5.728, 14.255], [9.31, 3.695, 13.75], [1.936, 5.612, 16.302], [7.325, 2.202, 13.109], [1.306, 8.792, 17.774], [0.018, 3.89, 15.943]]}, "notes_on_the_results": {"known_limit": "Where our DFT code holds a lanthanide's 4f shell in the core, it uses pslibrary's PAW files with an added f projector. That projector was set by agreement with VASP, so a repeat in VASP isn't wholly independent. "}, "run_times": ["melt and quench of 2 cells with the learned potential PET-MAD, 64 runs (163 atoms): 2,033 to 6,012 s each on 4 vCPUs (AMD EPYC, Intel Xeon).", "r²SCAN relaxation in our DFT code, 127 runs (163 atoms): 137 to 803 s each on 16 vCPUs (AMD EPYC, Intel Xeon).", "HSE06 single point in our DFT code, 4 runs (163 atoms): 498 to 912 s each on 16 vCPUs (AMD EPYC, Intel Xeon)."]}